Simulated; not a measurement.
{"formula": "MgTiO3", "space_group": "R-3", "property": "an insulator's quasiparticle gap, as photoemission measures it", "method": {"name": "G₀W₀, starting from the crystal as relaxed in r²SCAN", "program": "dft", "settings": {"start": "HSE06"}, "as_run": ["G₀W₀ from HSE06, by the DFT code, on the structure that r²SCAN relaxed in the DFT code, with the screening's full dependence on frequency and without spin–orbit coupling or phonons."], "by_quantity": ["band gap, least direct gap: G₀W₀ from HSE06"], "in_general": "One step of many-body perturbation theory corrects a starting functional's band edges for screened exchange and correlation. Excitons, phonons and spin–orbit coupling, which usually lower absorption edges, are left out. Started from r²SCAN it averaged 0.1 eV above 24 simple solids' measured gaps, and started from HSE06 0.3, scattering by 0.2. Those tests extrapolated the basis, where this calculation takes the DFT code's correction for it, and their errors needn't hold where compact d or f levels form a band edge. The DFT code calculates the quasiparticle levels. Our own scripts extrapolate them in k-points, apply the DFT code's correction for the incomplete basis, interpolate the corrections onto the crystal's denser bands, and for heavy atoms may estimate spin–orbit coupling from its effect in r²SCAN."}, "notes": ["G₀W₀ from HSE06, by the DFT code, on the structure that r²SCAN relaxed in the DFT code, with the screening's full dependence on frequency and without spin–orbit coupling or phonons."], "caution": "Some of these results are doubtful; see the notes after them.", "values": {"band_gap_by_G₀W₀_from_HSE06_in_eV": 6.15, "least_direct_gap_by_G₀W₀_from_HSE06_in_eV": 6.16, "excess_of_the_least_direct_gap_over_the_band_gap_by_G₀W₀_from_HSE06_in_eV": 0}, "structure": {"cell": {"a": 5.054, "c": 13.879}, "sites": [["Mg", "6c", 0, 0, 0.1454], ["Ti", "6c", 0, 0, 0.356], ["O", "18f", 0.0177, 0.3717, 0.92]], "relaxed_in": "r²SCAN", "starting_structure": "a measured one from the Crystallography Open Database"}, "notes_on_the_results": {"notes": ["Band gap by G₀W₀: 6.15 eV, direct, at a point near k = (0.45, −0.44, 0.26). Other k-points, in another valley or along a flat band, lie so near an edge in energy that whether the gap is direct is too close to tell. Taken at face value, the valence band is 0.01 eV lower at Γ than at a point near k = (0.45, −0.44, 0.26), and the conduction band is about as high at a point near k = (0.17, 0.33, 0.58) as at a point near k = (0.45, −0.44, 0.26). Here k is in the reciprocal axes of the conventional cell.", "In HSE06, G₀W₀'s two edge states lie 5.31 eV apart. With bare exact exchange in place of HSE06's exchange and correlation they would lie 16.1 eV apart, so screening takes back 10.0 eV. The quasiparticles' weights Z are 0.79 at the top and 0.78 at the bottom.", "Convergence: 64 k-points, with the screening and the empty bands cut off at 100 eV, give an unconverged 6.18 eV between the final edge states. Extrapolating the mesh, from 27 and 64 points, changes that by −0.01 eV. The DFT code's own correction for the incomplete basis, taken from two further runs on that finer mesh, one without it and one with it and with the program's own choice of bands and screening cutoff, changes those states' separation by −0.02 eV. An edge lies between the mesh's points, where the correction is interpolated. The numerical error is about ±0.25 eV, mostly from the basis. That error's share from the basis isn't measured for this crystal, but is taken as 40% of the correction, and at least 0.25 eV.", "The compact d levels of Ti converge very slowly with the basis in GW, so where they form a band edge, the gap rests on the DFT code's correction for that basis, and may be off by a few tenths of an eV. But its accuracy isn't established for Ti, where the error may be larger."], "on_the_method": {"caveats": ["The compact d levels of Ti converge very slowly with the basis in GW, so where they form a band edge, the gap rests on the DFT code's correction for that basis, and may be off by a few tenths of an eV. But its accuracy isn't established for Ti, where the error may be larger.", "An edge lies between the mesh's points, where the correction is interpolated. The numerical error is about ±0.25 eV, mostly from the basis. That error's share from the basis isn't measured for this crystal, but is taken as 40% of the correction, and at least 0.25 eV."], "uncertainty_of_the_calculation": {"band gap": "0.25 eV"}}}, "run_times": {"this_calculation": ["G₀W₀@HSE06 quasiparticle energies with their ground state (10 atoms, 3×3×3 k-mesh, 272 bands, 100 eV screening cutoff): 1.7 min on 4 vCPUs (Intel Xeon).", "G₀W₀@HSE06 quasiparticle energies with their ground state (10 atoms, 4×4×4 k-mesh, 272 bands, 100 eV screening cutoff): 2.7 min on 16 vCPUs (Intel Xeon).", "G₀W₀@HSE06 quasiparticle energies without the basis correction, with their ground state (10 atoms, 4×4×4 k-mesh, 272 bands, 100 eV screening cutoff): 42 s on 4 vCPUs (Intel Xeon).", "G₀W₀@HSE06 quasiparticle energies with the basis correction, with their ground state (10 atoms, 4×4×4 k-mesh, 209 bands, 101 eV screening cutoff): 46 s on 4 vCPUs (Intel Xeon).", "r²SCAN single point with band energies (10 atoms, 98 k-points, bands at 5 k-points): 3 s on 4 vCPUs (Intel Xeon).", "Together these used 56 vCPU-minutes."]}}